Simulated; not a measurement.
{"formula": "SrLa2WO7", "space_group": "P2_1/c", "property": "relaxed structure and formation energy", "method": {"name": "r²SCAN", "program": "dft", "known_error": "On oxides and halides in our tests, it missed measured formation enthalpies by 0.07 eV per atom and volumes by 1% on average. Its competing phases and elements may have used any of our builds. Put on one zero, their energies agreed within 0.13 meV per atom in nine of ten, but about one magnetic run in fifty ended in another state."}, "notes": ["A learned potential took the relaxation's first steps, and DFT finished it. No distortion of lower symmetry was looked for, except any that an order of spins or orbitals brings, so the crystal may be unstable against one.", "The values with spin–orbit coupling rest on a further run, with no atom moved. All the others leave it out.", "The hull is built from a list of measured and predicted phases of these elements, in the same method. Most of those were relaxed by a learned potential and then loosely by DFT, which in a few left the potential's cell as it was.", "In our tests the cohesive energies of 22 transition metals missed by 0.4 eV per atom on average, and a compound carries its elements' errors in proportion.", "A label such as La1 counts that element's sites, in the structure's order.", "Our list of phases has no other structure of this formula, so none was compared.", "In a wide-gap oxide of Ti, V, Nb, Ta, Mo or W, the gap in r²SCAN is typically 0 to 15% below the measured edge of absorption, by our tests."], "values": {"formation_energy_eV_per_atom": -3.279, "energy_above_hull_meV_per_atom": 0, "cohesive_energy_eV_per_atom": 6.69, "band_gap_eV": 3.48, "gap_is_direct": false, "least_direct_gap_eV": 3.55, "density_g_per_cm3": 7.01, "volume_Å3_per_atom": 14.24, "magnetic_order": "none", "formation_energy_with_spin_orbit_eV_per_atom": -3.275, "band_gap_with_spin_orbit_eV": 3.43, "least_direct_gap_with_spin_orbit_eV": 3.48, "dimensions_of_bonding": 3, "is_polar": false, "nearest_neighbours_Å": {"W–O": 1.89, "La–O": 2.34, "Sr–O": 2.5}, "neighbours": {"Sr": "9 O at 2.50 to 3.20 Å [2 more O at 3.45 to 3.49 Å]", "La1 and La2": "8 O at 2.34 to 2.91 Å [more O from 3.23 Å]", "W": "6 O at 1.89 to 1.99 Å [WO₆ octahedron, angles 81 to 98°]", "O1": "1 W at 1.89 Å, 3 Sr (1 at 2.52, 1 at 2.69 and 1 at 3.14 Å) and 1 La at 2.58 Å", "O2": "1 W at 1.98 Å, 2 La at 2.53 and 2.62 Å and 2 Sr at 2.68 and 2.83 Å", "O3": "1 W at 1.89 Å, 2 La at 2.62 and 2.70 Å and 2 Sr at 2.62 and 3.20 Å", "O4 and O5": "1 W at 1.90 to 1.99 Å, 2 La at 2.38 to 2.72 Å and 1 Sr at 2.50 to 2.63 Å", "O6": "1 W at 1.95 Å and 3 La (1 at 2.44, 1 at 2.57 and 1 at 2.91 Å)", "O7": "4 La at 2.34 to 2.41 Å"}, "shortest_distances_of_other_pairs_Å": {"La–W": 3.32, "Sr–W": 3.35, "Sr–Sr": 3.48, "La–La": 3.63, "Sr–La": 3.79}, "lowest_mixture_of_other_formulas": [{"formula": "La6WO12", "space_group": "R-3", "share_of_atoms": 0.576, "formation_energy_eV_per_atom": -3.503, "structure_is_from": "the Materials Project"}, {"formula": "Sr2WO5", "space_group": "C2/m", "share_of_atoms": 0.242, "formation_energy_eV_per_atom": -2.97, "structure_is_from": "our own calculations"}, {"formula": "SrWO4", "space_group": "I4_1/a", "share_of_atoms": 0.182, "formation_energy_eV_per_atom": -2.89, "structure_is_from": "the Materials Project"}], "energy_above_that_mixture_meV_per_atom": -17}, "structure": {"cell": {"a": 8.849, "b": 5.786, "c": 12.675, "beta": 105.13}, "sites": [["Sr", "4e", 0.011, 0.0142, 0.365], ["La", "4e", 0.2991, 0.515, 0.4173], ["La", "4e", 0.4297, 0.014, 0.6306], ["W", "4e", 0.212, 0.0382, 0.1646], ["O", "4e", 0.0009, 0.5538, 0.3353], ["O", "4e", 0.1809, 0.2441, 0.0359], ["O", "4e", 0.1941, 0.7266, 0.5748], ["O", "4e", 0.2412, 0.1584, 0.7412], ["O", "4e", 0.259, 0.6139, 0.8022], ["O", "4e", 0.4359, 0.0533, 0.178], ["O", "4e", 0.4951, 0.2411, 0.4896]], "relaxed_in": "r²SCAN", "before_relaxation": {"source": "a calculated one from the Materials Project", "space_group": "P2_1/c", "cell": {"a": 8.952, "b": 5.838, "c": 12.79, "beta": 105.16}, "sites": [["Sr", "4e", 0.0095, 0.011, 0.3641], ["La", "4e", 0.2993, 0.5153, 0.4179], ["La", "4e", 0.4298, 0.0156, 0.6294], ["W", "4e", 0.2129, 0.0339, 0.1653], ["O", "4e", 0.0026, 0.5473, 0.3353], ["O", "4e", 0.1812, 0.2375, 0.0353], ["O", "4e", 0.197, 0.7375, 0.5747], ["O", "4e", 0.2413, 0.165, 0.7437], ["O", "4e", 0.2586, 0.6262, 0.8031], ["O", "4e", 0.4377, 0.0475, 0.18], ["O", "4e", 0.4949, 0.2403, 0.4908]]}}, "notes_on_the_results": {"notes": ["Through its 9 O, Sr shares faces with 1 Sr, 2 La and 1 W, edges with 2 Sr, 3 La and 2 W, and corners with 2 Sr, 3 La and 2 W. Through its 8 O, La1 shares faces with 1 Sr and 1 La, edges with 2 Sr, 4 La and 1 W, and corners with 2 Sr, 1 La and 4 W. Through its 8 O, La2 shares faces with 1 Sr, 1 La and 1 W, edges with 1 Sr, 4 La and 1 W, and corners with 1 Sr, 3 La and 1 W. Through its 6 O, W shares faces with 1 Sr and 1 La, edges with 2 Sr and 2 La, and corners with 2 Sr and 5 La.", "The formation energy is relative to fcc Sr (ferromagnetic in r²SCAN, unlike the real metal; the moments lower that metal by about 8 meV per Sr atom), double hcp La, bcc W and O₂ molecules.", "The relaxed crystal is itself among the listed phases, one from the Materials Project, and the Materials Project or the COD lists a sample in its space group.", "No moments survive from a start with parallel spins.", "The band gap is indirect, from a point near k = (0.2, 0, 0.24) to a point near k = (0, 0.29, 0). The least direct gap lies at a point near k = (0, 0.29, 0). Here k is in the reciprocal axes of the conventional cell."]}, "run_times": {"relaxation_and_ground_state": ["The learned potential PET-MAD, first guess at the structure, which DFT may not use (44 atoms): 18 s on 4 vCPUs (Intel Xeon).", "r²SCAN single point, 2 runs (44 atoms): 16 s (18 k-points, spin-polarised) and 20 s (72 k-points) on 16 vCPUs (AMD EPYC).", "r²SCAN single point (44 atoms, 12 k-points): 20 s on 4 vCPUs (AMD EPYC).", "r²SCAN relaxation (44 atoms, 18 k-points, 6 steps): 26 s on 16 vCPUs (Intel Xeon).", "r²SCAN single point with band energies, 3 runs (44 atoms, 18 k-points): from 15 s (bands at 14 k-points) to 76 s (bands at 90 k-points) on 16 vCPUs, summing to 2.1 min.", "r²SCAN+SOC single point with band energies (44 atoms, 12 k-points, bands at 13 k-points): 40 s on 16 vCPUs (AMD EPYC).", "Together these used 63 vCPU-minutes."]}}